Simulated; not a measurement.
{"formula": "In0.933Sc0.067N", "space_group": "P6_3mc", "property": "random alloy", "of": {"alloy": "In1-xScxN", "x": 0.067}, "method": {"name": "r²SCAN on a special quasirandom cell of 120 atoms, at 0 K and without the entropy of mixing; the gap is HSE06's without spin–orbit coupling, self-consistent on one k-point, plus what a dense mesh adds in the end members, and with degenerate band edges averaged", "program": "The DFT code, and icet 4.0 for the arrangement", "known_error": "In our tests on 14 alloys of tetrahedral semiconductors, the gap (with spin–orbit coupling, where that was calculated) was on average 0.2 eV narrower than the measured one (mostly at low temperature)."}, "notes": ["In our tests two codes' mixing energies differed by up to 1.3 meV per atom, which here would be 0.04 eV in the interaction parameter.", "The cell holds only 4 Sc atoms, so it is a rough stand-in for a random alloy.", "The distances are means over each shared site's 4 nearest atoms.", "Our list of phases has no other structure of this formula, so none was compared."], "values": {"band_gap_eV": 1.03, "band_gap_with_spin_orbit_eV": 1.03, "gap_type": "direct", "valence_top_at": "Γ", "conduction_bottom_at": "Γ", "bowing_at_this_x_eV": null, "end_members_gaps_in_this_structure_eV": {"InN": 0.67}, "mixing_energy_meV_per_atom": 13.9, "interaction_parameter_eV_per_shared_site": 0.447, "formation_energy_eV_per_atom": -0.217, "density_g_per_cm3": 6.65, "volume_Å3_per_atom": 15.51, "volume_above_vegards_law_percent": 0.3, "mean_nearest_neighbour_distances_Å": {"In–N": 2.16, "Sc–N": 2.11}}, "structure": {"cell": {"a": 3.544, "c": 5.701}, "sites": [[{"In": 0.933, "Sc": 0.067}, "2b", "1/3", "2/3", 0], ["N", "2b", "1/3", "2/3", 0.3802]], "relaxed_in": "r²SCAN", "starting_structure": "one between the relaxed InN and ScN, both begun in the structure of InN, which is a measured one from the Crystallography Open Database"}, "ground_state": {"method": "r²SCAN", "program": "dft", "energy_above_hull_meV_per_atom": 22}, "notes_on_the_results": {"notes": ["The bowing has no value, since the end members' structures differ too much. Taken as they stand, the gaps would give −2.58 eV.", "That figure is of the gap at Γ, which is 0.67 eV in InN and 3.54 in ScN.", "In the form that it relaxes to, ScN has a gap of 1.48 eV.", "ScN relaxes far from this structure, into space group P6_3/mmc, and the mixing energy and Vegard's law are taken from that form.", "Among measured and predicted phases the hull is of InN (P6_3mc) and ScN (Fm-3m), and lies 8 meV per atom below those end members.", "The structure is the supercell's average, in InN's symmetry, and the atoms lie up to 0.08 Å from its sites. A learned potential took the relaxation's first steps, and DFT finished it.", "The formation energy is relative to tetragonal In, hcp Sc (ferromagnetic in r²SCAN, unlike the real metal; the moments lower it by about 40 meV per atom) and N₂ molecules."]}, "run_times": {"this_property": ["r²SCAN single point, 10 runs (4 atoms): from 1 s (900 k-points) to 13 s (144 k-points, spin-polarised) on 4 vCPUs, summing to 40 s.", "r²SCAN relaxation, 6 runs (4 atoms): from 2 s (448 k-points, 2 steps) to 20 s (75 k-points, 12 steps) on 4 vCPUs, summing to 52 s.", "r²SCAN relaxation, 2 runs: 10 s (4 atoms, 4,332 k-points, 2 steps) and 9.2 min (120 atoms, 2×2×2 k-mesh, 4 steps) on 16 vCPUs.", "r²SCAN single point with band energies, 6 runs (4 atoms): from 1 s (567 k-points, bands at 6 k-points) to 9 s (847 k-points, bands at 300 k-points) on 4 vCPUs, summing to 19 s.", "r²SCAN single point with band energies (120 atoms, 1 k-point, bands at 1 k-point): 88 s on 16 vCPUs (Intel Xeon).", "The learned potential PET-MAD, first guess at the structure, which DFT may not use (4 atoms): 13 s on 4 vCPUs (Intel Xeon).", "The learned potential PET-MAD, relaxations of the shaken end members, with the choice of their supercell (120 atoms): 42 s on 4 vCPUs (Intel Xeon).", "HSE06 single point with band energies, 4 runs (4 atoms, bands at 2 k-points): from 10 s (384 k-points) to 20 s (320 k-points) on 16 vCPUs, summing to 63 s.", "icet and the learned potential PET-MAD, search for a special quasirandom structure, and its relaxation to start DFT from (120 atoms): 56 s on 4 vCPUs (AMD EPYC).", "r²SCAN+SOC single point with band energies, 2 runs (4 atoms, 30 k-points, bands at 2 k-points): 4 to 6 s each on 4 vCPUs (AMD EPYC).", "HSE06 single point with unfolded bands (120 atoms, 1 k-point, bands at 1 k-point): 17 min on 16 vCPUs (AMD EPYC).", "Together these used 7.9 vCPU-hours.", "Its runs, timed or not, include those on its pure end members."]}}